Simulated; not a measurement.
{"formula": "HgS", "space_group": "P3_221", "property": "doping limits", "method": {"name": "r²SCAN+rVV10 supercells of the charged native defects, at one k-point, corrected for their size, and set against HSE06's band edges, with the energies of some that come near setting a limit from a larger supercell of 144 atoms", "program": "VASP 6.6.1, with our DFT code for the band edges and the permittivity, and pydefect 0.10.1 for the correction", "known_error": "Where two crystals' limits differed by 0.75 eV or more, the one with the lower value had reached the higher measured carrier density in 26 of 26 p-type pairs, mostly against three oxides, and 36 of 47 n-type ones, and in wide gaps the limits can be too hopeful by 0.7 eV or more."}, "notes": ["The limits are from vacancies of Hg and S; interstitial Hg and S; the antisites S on Hg and Hg on S. Net charges are in brackets, with any spin. With its electrons paired, each is taken at its usual charges, or, if it has none, at growing charges of both signs, up to one that is too great for it, and beyond 4 only as far as its ions' full charges lead. Unpaired electrons are tried where one of those states has a level for them. A listed state needn't be the defect's stable one anywhere in the gap, and at a high charge may include carriers that the host traps beside it. The supercell has 54 atoms, and its images lie 12.0 Å apart. There, at one mean-value k-point, away from Γ, VASP relaxed 28 defect structures with PBEsol, and then, with r²SCAN+rVV10, each defect's best at each charge that it held. A relaxation stops, often at its first step in the second functional, once it is predicted to gain under 4 meV more in the first or 8 meV in the second, and that gain is counted. One that runs out of steps may have up to 50 meV left. The size correction (after Kumagai and Oba) uses a static permittivity of 15 to 21 by axis.", "A limit is the Fermi level at which the first of these native defects costs nothing, and says nothing of whether a dopant dissolves or is shallow.", "The remaining notes are on the crystal's structure and ground state.", "The gap in r²SCAN+rVV10 is typically 20 to 30% too narrow, by our tests."], "structure": {"cell": {"a": 4.161, "c": 9.534}, "sites": [["Hg", "3a", 0.2768, 0, "2/3"], ["S", "3b", 0.5076, 0, "1/6"]], "relaxed_in": "r²SCAN+rVV10", "starting_structure": "a measured one from the Crystallography Open Database"}, "values": {"host_band_gap_eV": 2.21, "p_type_limit_above_valence_band_eV": 0.09, "n_type_limit_below_conduction_band_eV": 0.17, "growth_for_these_limits": "the best for each doping"}, "ground_state": {"method": "r²SCAN+rVV10", "program": "our DFT code", "energy_above_hull_meV_per_atom": 0, "magnetic_order": "none"}, "notes_on_the_results": {"notes": ["Aligned by the mean electrostatic potential, HSE06's valence-band top lies 0.36 eV below r²SCAN+rVV10's, and its conduction-band bottom 0.20 eV above r²SCAN+rVV10's, whose gap is 1.65 eV with the supercell's settings. These values leave out spin–orbit coupling, which narrows the ground state's gap by 0.02 eV. The chemical potentials are bounded by the crystal's competing phases, calculated in our DFT code with r²SCAN+rVV10 at 0 K. Any lower form of its own formula is ignored.", "With r²SCAN+rVV10, VASP also relaxed the defects that come within 0.2 eV of setting a limit in a larger supercell, of 144 atoms whose images lie 15.7 Å apart, and corrected them likewise. That changed their energies by +0.16 eV for interstitial Hg (2+), +0.22 eV for the S vacancy (2+), +0.22 eV for Hg on S (2+) and −0.09 eV for the Hg vacancy (2−). The results include those changes, while the structures and the other defects' energies are the first cell's. The first cell alone gave a p-type limit of 0.18 eV and an n-type limit of 0.12 eV. In our tests, doubling the cell once more moved such defects' pinning levels by 0.03 eV on average, either way, and by 0.16 at most.", "p-type limit: 0.09 eV, counted from the valence-band top into the gap. With the Fermi level there, interstitial Hg (2+) costs nothing. By HSE06's edges that is too near the edge to tell whether p-type doping is hindered. This is in the growth that favours p-type doping most, with chemical potentials, counted from the elements at 0 K, of −0.48 eV for Hg and 0.00 eV for S, in equilibrium with elemental S.", "In that growth, with the Fermi level at the valence-band top, the formation energies, in the order in which the donors would pin it, are −0.19 eV for interstitial Hg (2+), 0.06 eV for the S vacancy (2+), 0.12 eV for Hg on S (2+), 0.43 eV for S on Hg (2+), 0.65 eV for S on Hg (+, spin 1/2), 1.13 eV for the S vacancy (+, spin 1/2), 1.13 eV for Hg on S (+, spin 1/2) and 1.68 eV for interstitial Hg (+, spin 1/2). Interstitial Hg (2+) has 2 S at 2.37 Å, and one Hg atom has moved 1.2 Å away from it.", "n-type limit: 0.17 eV, counted from the conduction-band bottom into the gap. With the Fermi level there, the Hg vacancy (2−) costs nothing. By HSE06's edges that is too near the edge to tell whether n-type doping is hindered. This is in the growth that favours n-type doping most, with chemical potentials, counted from the elements at 0 K, of 0.00 eV for Hg and −0.48 eV for S, in equilibrium with elemental Hg.", "In that growth, with the Fermi level at the conduction-band bottom, the formation energies, in the order in which the acceptors would pin it, are −0.34 eV for the Hg vacancy (2−), 1.24 eV for Hg on S (4−), 0.63 eV for the S vacancy (2−), 1.24 eV for Hg on S (3−, spin 1/2), 1.01 eV for Hg on S (2−), 0.70 eV for the S vacancy (−, spin 1/2), 1.24 eV for Hg on S (−, spin 1/2) and 1.46 eV for the Hg vacancy (−, spin 1/2). Where a defect costs more at a greater charge, by these energies it never takes that charge with the Fermi level in the gap. Around the Hg vacancy (2−), its 2 nearest S (at first 2.39 Å away) move about 0.05 Å outwards.", "S on Hg (4+), S on Hg (3+), Hg on S (4+) and Hg on S (3+) are left out, since each doesn't hold that charge here, and takes electrons from the valence band or from distant atoms. Interstitial S (2−) and interstitial S (−) are left out, since each doesn't hold that charge here, and gives electrons to the conduction band or to distant atoms. Whether a defect holds a charge was tested only in PBEsol or r²SCAN, so a state that is left out might be held with the Fermi level between r²SCAN's band edge and HSE06's. Both limits lie beyond r²SCAN's own band edges, so such a state could pin the Fermi level sooner. A hole or an electron in a wide orbital that is made of a band's own states is taken to move with that band's edge from r²SCAN to HSE06. The formation energies above include that change, which is 0.20 eV for interstitial Hg (+, spin 1/2) and 0.36 eV for the Hg vacancy (−, spin 1/2)."]}, "run_times": {"this_property": ["Our DFT code, r²SCAN single point, 2 runs (6 atoms): 6 s (72 k-points) and 11 s (300 k-points) on 4 vCPUs (AMD EPYC).", "Our DFT code, r²SCAN single point with band energies, 4 runs (6 atoms): from 6 s (72 k-points, bands at 12 k-points) to 11 s (72 k-points, bands at 69 k-points) on 4 vCPUs (AMD EPYC), summing to 30 s.", "Our DFT code, HSE06 single point with band energies (6 atoms, 72 k-points, bands at 2 k-points): 20 s on 16 vCPUs (AMD EPYC).", "Our DFT code, r²SCAN DFPT Γ-point phonons, permittivity and Born charges with their ground state (6 atoms, 144 k-points, further k-points of its own for the field's response): 19 s on 16 vCPUs (AMD EPYC).", "pydefect, finite-size charge corrections, 49 runs: 2 to 3 s each on 4 vCPUs, summing to 2.0 min.", "Its runs, timed or not, include those on the perfect crystal, and any on an element, but not those behind its hull of competing phases."]}}